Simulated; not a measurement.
{"formula": "Ga4As3N", "space_group": "P-43m", "property": "core-level shift in X-ray photoemission", "of": {"line": "N 1s", "reference": "TiN, in space group 225"}, "method": {"name": "r²SCAN without spin–orbit coupling, with a core electron taken out of one atom in a supercell of 32 atoms, and the valence electrons relaxed (ΔSCF). Our own script subtracts the reference crystal's result", "program": "VASP 6.6.1", "known_error": "In our tests on 43 lines of metals it missed the measured shifts by 0.3 eV on average, and Pd's and Pt's in intermetallics were about 0.6 too high."}, "notes": ["A positive shift is a higher binding energy than the reference's. The initial-state part is from the level's depth in the ground state, and the screening part is positive where the hole is screened less well than in the reference. Satellites, vibrations and surfaces are left out.", "The level's depth is from the crystal's own cell, and the screening part from two runs of the supercell with the same settings, with the hole and without. There the hole's atom is a species of its own, and the others may have softer PAW files.", "The reference was calculated at its measured structure."], "caution": "Some of these results are doubtful; see the notes after them.", "structure": {"cell": {"a": 5.374}, "sites": [["Ga", "4e", 0.2226, 0.2226, 0.2226], ["As", "3c", 0, 0.5, 0.5], ["N", "1a", 0, 0, 0]], "relaxed_in": "r²SCAN", "starting_structure": "an ordered model of a disordered alloy, made by putting other elements into a structure from the Materials Project or the Crystallography Open Database and relaxing it with the learned potential PET-OMat"}, "values": {"binding_energy_from_the_fermi_level_eV": 396.84, "binding_energy_shift_eV": -0.33, "initial_state_part_eV": -0.05, "screening_part_eV": -0.28, "counted_from": "the Fermi level", "reference_counted_from": "the Fermi level"}, "ground_state": {"method": "r²SCAN", "program": "our DFT code", "energy_above_hull_meV_per_atom": 221, "magnetic_order": "none"}, "notes_on_the_results": {"notes": ["The crystal has too few states at the Fermi level to take the hole's electron, so the supercell is left charged, with no correction for that. The energies may be too low by 0.1 to 0.3 eV.", "The remaining notes are on the crystal's structure and ground state.", "The ground state's bands, in r²SCAN, touch or overlap only slightly, and that functional can close a real gap."]}, "run_times": {"this_property": ["VASP, r²SCAN ground state with its core levels, 2 runs: 46 s (2 atoms, 22×22×22 k-mesh) and 49 s (8 atoms, 9×9×9 k-mesh) on 16 vCPUs (AMD EPYC).", "VASP, r²SCAN ΔSCF core-level binding energy from a ground state and a core-hole run, 3 runs: from 2.0 min (32 atoms, 32 k-points) to 6.1 min (54 atoms, 4×4×4 k-mesh) on 16 vCPUs (AMD EPYC), summing to 11 min.", "Together these used 3.2 vCPU-hours.", "Its runs, timed or not, include those on its reference."]}}